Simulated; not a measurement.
{"formula": "In2BP3O12", "space_group": "P6_3/m", "property": "large polarons", "method": {"name": "r²SCAN, by Fröhlich's model and Feynman's solution of it, from the band masses, the Born charges and the vibrations at Γ", "program": "dft", "known_error": "In our tests on six simple semiconductors and halides, the electrons' coupling lay within 20% of the value that follows from measurements in five (listed by Devreese, arXiv:cond-mat/0004497) and was half of it in CuCl (whose measured phonon we took from memory), and holes, edges of d or f bands and compounds of Pb, Bi or Po weren't tested."}, "notes": ["Spin–orbit coupling is left out. Where an edge is made of the levels of In, other than s levels, it can change that carrier's mass severalfold, and the other values change with the mass.", "Masses are in electron masses, at the polar phonons' energy from each band edge, and α is the Fröhlich coupling. The model leaves out short-range forces, which can trap a carrier whatever its α.", "The remaining notes are on the crystal's structure and ground state.", "The gap in r²SCAN is typically 20 to 30% too narrow, by our tests."], "caution": "Some of these results are doubtful; see the notes after them.", "values": {"electron_frohlich_coupling": 2.33, "electron_polaron_binding_meV": 164, "electron_polaron_mass_m_e": 0.9, "hole_frohlich_coupling": 7.53, "hole_polaron_binding_meV": null, "hole_polaron_mass_m_e": null, "mean_longitudinal_polar_phonon_meV": 68}, "structure": {"cell": {"a": 8.205, "c": 7.8}, "sites": [["In", "4f", "1/3", "2/3", 0.0447], ["B", "2a", 0, 0, 0.25], ["P", "6h", 0.3501, 0.0417, 0.25], ["O", "6h", 0.0612, 0.1878, 0.25], ["O", "6h", 0.1244, 0.5131, 0.25], ["O", "12i", 0.1542, 0.735, 0.5866]], "relaxed_in": "r²SCAN", "starting_structure": "a measured one from the Crystallography Open Database"}, "ground_state": {"method": "r²SCAN", "program": "dft", "energy_above_hull_meV_per_atom": 11, "magnetic_order": "none"}, "notes_on_the_results": {"notes": ["ε∞ is 2.72 and ε₀ is 6.16, and 1/ε∞ − 1/ε₀, as a mean over directions, is 0.205. The longitudinal polar modes that screen most lie between 27 and 177 meV. One mean stands for them only roughly.", "Electrons, at Γ: the conductivity mass is 0.57, and α uses ⟨√m⟩² = 0.57. Summed over the polar modes, α is 2.33, and with a mean phonon of 68 meV the length √(ħ/2mω) is 9.9 Å. The polaron is bound by 164 meV, and its mass is 0.90.", "Holes, at Γ: the conductivity mass is 6.7, and α uses ⟨√m⟩² = 5.9, over 2 bands. Summed over the polar modes, α is 7.53, and with a mean phonon of 68 meV the length √(ħ/2mω) is 3.1 Å. The polaron is bound by 609 meV, and its mass is 220. The bands' mixing, which is left out, would make the polaron heavier. By direction and band, the masses run from about 2.5 to 14 or more, so one mass stands for them only roughly. The polaron's binding and mass count as no value, since so strongly coupled a carrier may well trap itself and hop, which a large polaron's model doesn't describe."]}, "run_times": {"this_property": ["r²SCAN DFPT Γ-point phonons, permittivity and Born charges with their ground state (36 atoms, 3×3×3 k-mesh, further k-points of its own for the field's response): 1.7 min on 16 vCPUs (AMD EPYC).", "r²SCAN single point with band energies (36 atoms, 3×3×3 k-mesh, bands at 49 k-points): 17 s on 16 vCPUs (AMD EPYC).", "Together these used 32 vCPU-minutes."]}}